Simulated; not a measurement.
{"formula": "ScFe2Ge2", "space_group": "I4/mmm", "property": "orbital make-up of the electronic states", "method": {"name": "r²SCAN, with Löwdin's projections of the states", "program": "our DFT code", "known_error": "In our tests on 61 crystals, our DFT code and VASP agreed within 0.05 eV on a centre and 1 point on a share nine times in ten, but another choice of orbitals often changes a share by 10 to 60% of itself, and typically moves a centre by 0.1 eV, or by 0.3 for an early metal's d and 0.7 for a metal's p."}, "notes": ["Our DFT code projects the states on free atoms' orbitals, made orthogonal by Löwdin's method, and our own script averages over energy, so counts and shares are approximate.", "A shell's centre is the mean energy of the middle 80% of its filled states, over all its element's atoms, and its marks are the means around their 10% and 90% points. Its count includes its share of the bonds, so a formally empty shell has one too.", "Energies are from the Fermi level, and states are counted down to −12 eV, or −17 for Sc 3d, Ge 4s and Ge 4p. A shell may have gaps between its marks, so its centre is a mean and needn't be a level. Weight in a distant band can pull a mark far out, and the centre too.", "Densities of states are of both spins, and are converged to about 5%, except beside narrow peaks and in dips. Those at the Fermi level are averaged over about 0.1 eV, so beside a steep edge they take in its tail.", "The rest of the states lies in shells that aren't named, such as most elements' outer s, or in no orbital, as between the atoms. Most metals' empty p shells aren't projected on, so their neighbours' counts and shares take in part of that weight.", "The d shell of Sc is wide enough to take in part of the neighbours' states, so its weight in the filled states and at the Fermi level can be too high.", "The remaining notes are on the crystal's structure and ground state.", "r²SCAN puts the magnetic metals Cr, Fe and Co too low in energy beside many of their compounds, so one that has been made can seem unstable, most of all where that element is among its competing phases.", "r²SCAN can give a metal moments that are too large, or that the real one lacks, and can choose the wrong order."], "values": {"filled_shells": {"Sc 3d": {"electrons_per_atom": 1.9, "centre_eV": -2.14, "lower_mark_eV": -6.9, "upper_mark_eV": -0.4}, "Fe 3d": {"electrons_per_atom": 6.8, "centre_eV": -2.84, "lower_mark_eV": -4.6, "upper_mark_eV": -0.8}, "Ge 4s": {"electrons_per_atom": 1.4, "centre_eV": -9.66, "lower_mark_eV": -11.5, "upper_mark_eV": -5.0}, "Ge 4p": {"electrons_per_atom": 3.3, "centre_eV": -3.7, "lower_mark_eV": -6.9, "upper_mark_eV": -1.1}}, "states_at_the_fermi_level_per_eV_per_atom": 0.37, "mean_states_per_eV_per_atom_in_ranges_from_the_fermi_level": {"−1.5 to 0 eV": 0.66, "−0.3 to 0 eV": 0.4, "0 to 0.3 eV": 0.29, "0 to 1.5 eV": 0.72}, "shares_at_the_fermi_level_percent": {"Fe 3d": 46, "Sc 3d": 29, "Ge 4p": 17, "Ge 4s": 2, "the rest": 6}, "states_at_the_fermi_level_per_eV_per_atom_of_its_element": {"Sc 3d": 0.54, "Fe 3d": 0.42, "Ge 4s": 0.014, "Ge 4p": 0.15}}, "structure": {"cell": {"a": 3.767, "c": 10.938}, "sites": [["Sc", "2a", 0, 0, 0], ["Fe", "4d", 0, 0.5, 0.25], ["Ge", "4e", 0, 0, 0.3905]], "relaxed_in": "r²SCAN", "starting_structure": "a calculated one from the Alexandria database"}, "ground_state": {"method": "r²SCAN", "program": "our DFT code", "energy_above_hull_meV_per_atom": 20, "magnetic_order": "ferromagnetic"}, "notes_on_the_results": {"notes": ["Within 1.5 eV of the Fermi level the density of states, per eV and atom and averaged over about 0.1 eV, is highest (1.35) at +1.20 eV. Within 1.5 eV of the Fermi level it is lowest (0.27) at +0.20 eV."]}, "run_times": {"this_property": ["Our DFT code, r²SCAN single point with density of states (5 atoms, 10×10×10 k-mesh, 18×18×18 k-mesh for the density of states, spin-polarised): 30 s on 16 vCPUs (AMD EPYC)."]}}